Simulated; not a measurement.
{"formula": "MoO3", "space_group": "Pnma", "property": "the electronic and static permittivities, Born charges and optical vibrations at Γ", "method": {"name": "the dielectric response, starting from the crystal as relaxed in r²SCAN+D3", "program": "our DFT code", "run_in": "r²SCAN+D3", "as_run": ["Our DFT code calculated the response to a field and the vibrations at Γ by perturbation theory in r²SCAN+D3, for the relaxed crystal."], "by_quantity": ["birefringence: r²SCAN+D3, of the electrons alone, at long wavelengths; in size", "refractive index: r²SCAN+D3, of the electrons alone, at long wavelengths"], "in_general": "Perturbation theory gives the electronic permittivity and, except in most magnets, the Born charges. Where it can't take the ground state's functional, another stands in. Harmonic vibrations give the ions' part. Against measurements, r²SCAN's electronic permittivity was typically 5% off (HSE06's 2%), at worst 31% high or 66% low, and the top frequency 3%. Across 120 crystals, r²SCAN's static permittivity was typically 4% off below 20, and 21% above. Our DFT code gives the electrons' response and force constants. A repeat uses VASP. Our own scripts take slopes where runs give only forces or Berry phases, impose symmetry and sum rules, find the modes, and apply Gonze and Lee's formulas."}, "notes": ["Our DFT code calculated the response to a field and the vibrations at Γ by perturbation theory in r²SCAN+D3, for the relaxed crystal."], "caution": "Some of these results are doubtful; see the notes after them.", "structure": {"cell": {"a": 13.953, "b": 3.675, "c": 3.912}, "sites": [["Mo", "4c", 0.104, 0.25, 0.0777], ["O", "4c", 0.0884, 0.25, 0.5196], ["O", "4c", 0.2229, 0.25, 0.0339], ["O", "4c", 0.4345, 0.25, 0.4998]], "relaxed_in": "r²SCAN+D3", "starting_structure": "a measured one from the Crystallography Open Database"}, "values": {"electronic_permittivity": 4.97, "static_permittivity": 15.1, "refractive_index": 2.23, "birefringence": 0.369, "lowest_optical_vibration_at_Γ_in_cm⁻¹": 46, "highest_vibration_at_Γ_without_the_longitudinal_shift_in_cm⁻¹": 1061, "highest_vibration_at_Γ_with_the_longitudinal_shift_in_cm⁻¹": 1063}, "notes_on_the_results": {"notes": ["Electronic permittivity ε∞, with the ions held: 4.07 along a, 5.69 along b and 5.16 along c, with a mean of 4.97. Well below the gap and above the vibrations, the mean gives a refractive index of 2.230, and the birefringence is 0.369. Light that passes straight through the layers has indices of 2.271 and 2.386, which differ by 0.115.", "Born charges in e, as means over directions: Mo +6.32 (principal values +4.60, +6.74 and +7.62), O1 −2.22 (principal values −4.86, −1.15 and −0.65), O2 −1.19 (principal values −2.41, −0.59 and −0.58), O3 −2.91 (principal values −5.89, −1.79 and −1.05).", "Static permittivity, with the ions free and the cell held: 6.38 along a, 28.3 along b and 10.7 along c, with a mean of 15.1. For a field straight across the layers it is 6.38. Of the 10.1 that the ions add to the mean, 4.77 comes from the vibration at 257 cm⁻¹ (kinetic energy 71% O and 29% Mo), 2.12 from that at 533 cm⁻¹ (96% O) and 0.85 from that at 790 cm⁻¹ (90% O). The lowest vibration that adds 0.1 or more is at 191 cm⁻¹ (100% O), and adds 0.65. The polar vibrations' mean frequency, weighted by what each adds and taken over inverse squares, is 303 cm⁻¹. That leaves out those under 191 cm⁻¹, which together add only 0.02.", "Optical vibrations at Γ, without the longitudinal shift, run from 46 to 1061 cm⁻¹, and number 45. The lowest one's kinetic energy is 67% Mo and 33% O, and the highest one's 85% O and 15% Mo. With the field that a long polar wave brings, the highest frequency in any direction is 1063 cm⁻¹."], "on_the_method": {"caveats": ["D3's coefficients change steeply with this crystal's size, which may have given it a false cell, energy, modulus or magnetic order."]}}, "run_times": {"this_calculation": ["Our DFT code, r²SCAN+D3 DFPT Γ-point phonons, permittivity and Born charges with their ground state (16 atoms, 50 k-points, 144-point k-mesh for the field's response in a reduced basis): 3.3 min on 16 vCPUs (AMD EPYC)."]}}